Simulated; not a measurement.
{"formula": "Li2SnSe3", "space_group": "Cc", "property": "point defect", "of": {"defect": "Mg on Li's site", "site": ["Li", "4a", 0, 0.0658, 0]}, "method": {"name": "r²SCAN+rVV10 supercell at one k-point, searched from several starting structures in PBEsol, corrected for its size, and set against HSE06's band edges", "program": "VASP 6.6.1, with our DFT code for the band edges and the permittivity, and pydefect 0.10.1 for the correction", "known_error": "Twenty donors' levels were 0.15 eV from measured ones on average, but the seven deeper than 0.1 eV were 0.4 off and the worst 1.4; formation energies were 0.5 eV off for Schottky and Frenkel pairs, nearly all in halides, and a like calculation of neutral oxygen vacancies was 0.8 eV off."}, "notes": ["Charges from +1 to −3 were calculated, in a supercell of 48 atoms whose images lie 10.6 Å apart. There, at one mean-value k-point, away from Γ, VASP relaxed 22 defect structures with PBEsol, and then, with r²SCAN+rVV10, the best at each charge that the defect held. A relaxation stops, often at its first step in the second functional, once it is predicted to gain under 4 meV more in the first or 8 meV in the second, and that gain is counted. One that runs out of steps may have up to 50 meV left. The size correction (after Kumagai and Oba) uses a static permittivity of 7.1 to 9.6 by axis. Of two sites it is on the one that is lowest at a charge of +1, by 0.01 eV in PBEsol. Its other charges were started only there, and on another site its levels may differ.", "Only the nearest neighbours are listed, so longer bonds may be left out.", "The remaining notes are on the crystal's structure and ground state.", "The gap in r²SCAN+rVV10 is typically 20 to 30% too narrow, by our tests."], "caution": "Some of these results are doubtful; see the notes after them.", "structure": {"cell": {"a": 12.522, "b": 7.21, "c": 7.826, "beta": 120.98}, "sites": [["Li", "4a", 0, 0.0658, 0], ["Li", "4a", 0.1739, 0.4123, 0.5264], ["Sn", "4a", 0.3172, 0.0852, -0.0068], ["Se", "4a", 0.1235, 0.0972, 0.3746], ["Se", "4a", 0.2921, 0.4174, 0.897], ["Se", "4a", 0.4575, 0.0797, 0.3828]], "relaxed_in": "r²SCAN+rVV10", "starting_structure": "a measured one from the Crystallography Open Database"}, "values": {"stable_charges": null, "transition_levels": null, "formation_energy_with_fermi_level_at_valence_band_top_eV": null, "formation_energy_with_fermi_level_in_mid_gap_eV": null}, "ground_state": {"method": "r²SCAN+rVV10", "program": "our DFT code", "energy_above_hull_meV_per_atom": 0, "magnetic_order": "none"}, "notes_on_the_results": {"notes": ["The band edges are HSE06's, by our DFT code, 2.2 eV apart. Aligned by the mean electrostatic potential, HSE06's valence-band top lies 0.32 eV below r²SCAN+rVV10's, and its conduction-band bottom 0.21 eV above r²SCAN+rVV10's, whose gap is 1.68 eV with the supercell's settings. These values leave out spin–orbit coupling, which narrows the ground state's gap by 0.07 eV. Unless it is said below, a deep level stays put while those edges move, so its depth changes by that edge's shift.", "The defect's levels aren't settled, since at a charge of −3 the whole cell rearranged. Started from the same rearrangement, the perfect supercell gains nothing that matters in PBEsol, so the rearrangement is the defect's own, and reaches too far for this cell.", "The study goes on without counting those runs of the defect, so none of the numbers below is settled. That leaves no calculated state at a charge of −3, though one there may be stable. It may lie far lower, so any formation energy below may be far too high, and any charge beyond those that were calculated is a guess. As the Fermi level rises through the gap, the defect's charge goes from +1 to 0. (+1/0) lies 1.73 eV above the valence-band top and 0.48 eV below the conduction-band bottom: its electron traps itself on and around one Sn (one with 4 Se neighbours). That comes from the closed shell's own orbital, counted from the band edge, which avoids the self-interaction that spreads such a carrier. This level moves with that edge, so HSE06's shift is no part of its depth. In our tests an electron that spreads this far over its neighbours came out up to 1 eV deeper than in HSE06, where that charge often wasn't stable.", "At a charge of +1, it has 4 Se at 2.56 to 2.68 Å, where Li had 4 Se at 2.51 to 2.67 Å. At a charge of 0 the defect has the trapped electron. 29% of its orbital is on one Sn, with 55% in all on four Se nearby. The Sn's 4 bonds to Se, of 2.47 to 2.61 Å, lengthen by between 0.07 and 0.20 Å.", "Formation energy, not settled: 0.19 eV with the Fermi level in mid-gap (−0.92 eV at the valence-band top and 0.82 eV at the conduction-band bottom), under the conditions of growth that favour the defect most, with chemical potentials, counted from the elements at 0 K, of −2.57 eV for Mg and −1.91 eV for Li, in equilibrium with solid SnSe from the Materials Project and solid Li₂MgSnSe₄ from our own calculations. Where the energy is below zero, the defect would form until it had moved the Fermi level.", "At a charge of 0 the defect can capture a hole from the valence-band top, which frees 1.73 eV. Its luminescence isn't settled, since its levels aren't, so these numbers are only for information. The atoms then move, by 3.8 amu^½ Å in mass-weighted distance, and give 0.52 eV to phonons, so the emission peaks at 1.22 eV. Of that relaxation, 0.10 eV is the correction for the cell's size, mostly for the ions' polarisation beyond it. The motion and its forces are only those within the cell. By the forces that set off that motion, the phonons' mean energy is 23 meV, and so the Huang–Rhys factor is 22. That makes the band 0.26 eV wide at half its height in the cold, and 0.40 eV at 300 K. The two states' parabolas cross 0.72 eV up, which is the classical barrier to capture without light. Any error in HSE06's gap passes into these energies.", "At a charge of −1 and −3 at least one starting structure didn't settle, or rearranged the whole cell, and is left out. At a charge of −1 the extra electrons spread widely from each of the search's usual starting structures that settled in PBEsol, whose conduction band lies too low. So four distorted starting structures were relaxed again at a k-point where that band lies 0.26 eV higher. None gave a settled structure with those electrons localised in the gap. A DX centre isn't ruled out.", "These further numbers aren't settled. A state at a charge of −3 isn't counted, since the whole cell rearranged. If it is counted, then by r²SCAN+rVV10's own states, at +1, 0, −1, −2 and −3, without the trapped one, the uncounted state at a charge of −3 misses being stable by 0.93 eV. A carrier in a wide orbital is counted from its band edge there, and moves with it from r²SCAN to HSE06. The energy of so spread an electron depends on the cell. At its one k-point, the perfect crystal's lowest empty level lies 0.27 eV above the conduction-band bottom."]}, "run_times": {"this_property": ["Our DFT code, r²SCAN single point, 2 runs (12 atoms): 12 s (36 k-points) and 18 s (5×5×5 k-mesh) on 4 vCPUs (AMD EPYC 9R45).", "Our DFT code, r²SCAN single point with band energies, 3 runs (12 atoms): from 23 s (36 k-points, bands at 5 k-points) to 43 s (36 k-points, bands at 75 k-points) on 4 vCPUs (Intel Xeon), summing to 99 s.", "Our DFT code, HSE06 single point (12 atoms, 36 k-points): 84 s on 16 vCPUs (Intel Xeon).", "Our DFT code, r²SCAN DFPT Γ-point phonons, permittivity and Born charges with their ground state (12 atoms, 48 k-points, further k-points of its own for the field's response): 95 s on 16 vCPUs (AMD EPYC).", "pydefect, finite-size charge corrections, 32 runs: 1 to 2 s each on 4 vCPUs (AMD EPYC), summing to 42 s.", "Its runs, timed or not, include those on the perfect crystal, and any on an element, but not those behind its hull of competing phases."]}}